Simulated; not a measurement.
{"formula": "CrTiTaO6", "space_group": "P4_2nm", "property": "band gap and magnetic moments under pressure", "method": {"name": "r²SCAN+U (U = 1 eV on Cr and 1.4 eV on Ti), from cells of slightly less and more volume with the shape and atoms relaxed, at 0 K", "program": "dft", "known_error": "In our tests of r²SCAN on nine mostly stiff crystals without moments, the gap's dE/d ln V was on average 1.0 eV from the measured one and its dE/dP 7 meV per GPa, though a soft crystal's error per GPa can be many times that, and those tests say nothing of a magnet's slopes."}, "notes": ["The slopes leave out spin–orbit coupling, which can change them.", "The remaining notes are on the crystal's structure and ground state.", "In our tests on oxides, the gap in r²SCAN with a U missed measured ones by 0.5 eV on average, and was about as often too wide as too narrow.", "r²SCAN+U can choose the wrong magnetic order, or give one to a crystal that really has none."], "structure": {"cell": {"a": 4.631, "c": 9.005}, "sites": [["Cr", "2a", 0, 0, 0], ["Ti", "2a", 0, 0, 0.3313], ["Ta", "2a", 0, 0, 0.667], ["O", "4c", 0.1951, 0.1951, 0.4992], ["O", "4c", 0.1949, 0.1949, 0.1687], ["O", "4c", 0.1985, 0.1985, 0.8316]], "relaxed_in": "r²SCAN+U (U = 1 eV on Cr and 1.4 eV on Ti)", "starting_structure": "a calculated one from the Materials Project"}, "values": {"gap_slope_with_pressure_meV_per_GPa": -6.8, "gap_slope_with_log_volume_eV": 1.6, "least_direct_gap_slope_with_log_volume_eV": 1.45, "log_moment_slope_with_log_volume": 0.22, "hydrostatic_bulk_modulus_GPa": 234}, "ground_state": {"method": "r²SCAN+U", "program": "dft", "energy_above_hull_meV_per_atom": 0, "band_gap_eV": 2.28, "band_gap_with_spin_orbit_eV": 2.28, "magnetic_order": "antiferromagnetic"}, "notes_on_the_results": {"notes": ["With 2% less and more volume (steps of 0.02 in ln V), and the shape and atoms relaxed, in the same magnetic order, the pressure changes by +4.90 and −4.44 GPa, which is a bulk modulus of 234 GPa. Each 1% of volume changes a by 0.39% and c by 0.22%.", "The r²SCAN+U gap changes by −34 meV when squeezed and by +30 meV when stretched, so dE/d ln V is 1.60 eV and dE/dP is −6.8 meV per GPa.", "The least direct gap changes by −30 meV when squeezed and by +28 meV when stretched, so its dE/d ln V is 1.45 eV and its dE/dP is −6.2 meV per GPa.", "The integral of the spin density's size, which is 0.35 μB per atom, changes by −0.43% when squeezed and by +0.45% when stretched, so d ln m/d ln V is 0.22."]}, "run_times": {"this_property": ["r²SCAN+U relaxation in a fixed cell, 7 runs (36 atoms, 108 k-points, spin-polarised): from 94 s (2 steps) to 3.5 min (6 steps) on 16 vCPUs (AMD EPYC), summing to 17 min.", "r²SCAN+U single point with band energies, 3 runs (36 atoms, 108 k-points, spin-polarised): from 95 s (bands at 49 k-points) to 2.1 min (bands at 81 k-points) on 16 vCPUs (AMD EPYC), summing to 5.3 min.", "Together these used 5.9 vCPU-hours."]}}